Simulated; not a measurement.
{"formula": "Zr4VN4", "space_group": "I4/m", "property": "relaxed structure and formation energy", "method": {"name": "r²SCAN", "program": "dft", "known_error": "On magnetic metals in our tests, it missed measured formation enthalpies by 0.08 eV per atom and volumes by 2% on average. Its competing phases and elements may have used any of our builds. Put on one zero, their energies agreed within 0.13 meV per atom in nine of ten, but about one magnetic run in fifty ended in another state."}, "notes": ["A learned potential took the relaxation's first steps, and DFT finished it. No distortion of lower symmetry was looked for, except any that an order of spins or orbitals brings, so the crystal may be unstable against one.", "The hull is built from a list of measured and predicted phases of these elements, in the same method. Most of those were relaxed by a learned potential and then loosely by DFT, which in a few left the potential's cell as it was.", "In our tests the cohesive energies of 22 transition metals missed by 0.4 eV per atom on average, and a compound carries its elements' errors in proportion.", "The states at the Fermi level are averaged over about 0.1 eV.", "The formation energy is relative to ω-Zr (lower in r²SCAN than its usual form), bcc V and N₂ molecules.", "Our list of phases has no other structure of this formula, so none was compared.", "r²SCAN can give a metal moments that are too large, or that the real one lacks, and can choose the wrong order."], "caution": "Some of these results are doubtful; see the notes after them.", "values": {"formation_energy_eV_per_atom": -1.636, "energy_above_hull_meV_per_atom": 100, "cohesive_energy_eV_per_atom": 6.81, "band_gap_eV": 0.0, "states_at_fermi_level_per_eV_per_atom": 0.18, "unenhanced_sommerfeld_coefficient_mJ_per_K2_per_mol_of_atoms": 0.42, "density_g_per_cm3": 6.84, "volume_Å3_per_atom": 12.72, "magnetic_order": "antiferromagnetic", "kind_of_order_is_decided_in_this_method": false, "net_moment_μB_per_formula_unit": 0.0, "dimensions_of_bonding": 3, "is_polar": false, "nearest_neighbours_Å": {"Zr–N": 2.18, "V–N": 2.19}, "neighbours": {"Zr": "5 N at 2.18 to 2.31 Å, 3 V (1 at 3.10 and 2 at 3.24 Å) and 9 Zr at 3.14 to 3.21 Å", "V": "4 N at 2.19 Å and 12 Zr (4 at 3.10 and 8 at 3.24 Å)", "N": "5 Zr at 2.18 to 2.31 Å and 1 V at 2.19 Å"}, "lowest_mixture_of_other_formulas": [{"formula": "ZrN", "space_group": "P6_3/mmc", "share_of_atoms": 0.889, "formation_energy_eV_per_atom": -1.953, "structure_is_from": "our own calculations"}, {"formula": "V", "share_of_atoms": 0.111}], "energy_above_that_mixture_meV_per_atom": 100}, "structure": {"cell": {"a": 7.047, "c": 4.612}, "sites": [["Zr", "8h", 0.1959, 0.394, 0], ["V", "2a", 0, 0, 0], ["N", "8h", 0.0973, 0.705, 0]], "relaxed_in": "r²SCAN", "before_relaxation": {"source": "a guess, made by putting other elements into a known structure and scaling its cell", "space_group": "I4/m", "cell": {"a": 7.055, "c": 4.564}, "sites": [["Zr", "8h", 0.1924, 0.3934, 0], ["V", "2a", 0, 0, 0], ["N", "8h", 0.0994, 0.7033, 0]]}}, "notes_on_the_results": {"notes": ["Through its 5 N, Zr shares edges with 7 Zr and 1 V, and corners with 6 Zr (Zr–N–Zr 91 to 180°) and 3 V. Through its 4 N, V shares edges with 4 Zr, and corners with 12 Zr.", "The ZrN in the mixture lies 16 meV per atom below a measured form, which is in space group Fm-3m (COD 1538058).", "The magnetic order is undecided, since the lowest states are too close to rank with confidence.", "It has no gap, as the valence and conduction bands overlap, by at least 0.33 eV.", "Its bands, in r²SCAN, touch or overlap only slightly, and that functional can close a real gap."]}, "run_times": {"relaxation_and_ground_state": ["The learned potential PET-OMat, first guess at the structure, which DFT may not use (9 atoms): 11 s on 4 vCPUs (AMD EPYC).", "r²SCAN single point, 10 runs (9 atoms): from 6 s (96 k-points, spin-polarised, light settings) to 11 s (8×8×8 k-mesh, spin-polarised, light settings) on 4 vCPUs (AMD EPYC), summing to 93 s.", "r²SCAN single point, 13 runs (spin-polarised): from 9 s (18 atoms, 160 k-points, light settings) to 58 s (36 atoms, 128 k-points, light settings) on 16 vCPUs (AMD EPYC), summing to 5.0 min.", "r²SCAN relaxation, 4 runs (spin-polarised): from 16 s (9 atoms, 320 k-points, 10 steps) to 34 s (18 atoms, 196 k-points, 5 steps) on 16 vCPUs (AMD EPYC), summing to 96 s.", "r²SCAN single point with band energies, 3 runs (36 atoms, 192 k-points, spin-polarised): from 43 s (bands at 30 k-points) to 78 s (bands at 98 k-points) on 16 vCPUs (AMD EPYC), summing to 3.1 min.", "Together these used 2.7 vCPU-hours."]}}